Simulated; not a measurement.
{"formula": "InAlAs2", "space_group": "P-4m2", "property": "spin–orbit splittings at the band edges", "method": {"name": "r²SCAN with spin–orbit coupling", "program": "dft", "known_error": "In our tests on 11 semiconductors with no atom heavier than tellurium, r²SCAN's split-off energies were typically 5% under the measured ones (in Carrier and Wei, arXiv:cond-mat/0403409), while its gaps are usually too narrow, and its spin splittings have had only one test against measurement (Sakano et al., arXiv:1205.3005)."}, "notes": ["The bands, and so the gap, were made self-consistent with spin–orbit coupling, with no atom moved.", "The remaining notes are on the crystal's structure and ground state.", "The gap in r²SCAN+rVV10 is typically 20 to 30% too narrow, by our tests."], "caution": "Some of these results are doubtful; see the notes after them.", "values": {"r²SCAN_gap_without_the_coupling_eV": 1.26, "r²SCAN_gap_with_the_coupling_eV": 1.16, "valence_top_at": "Γ", "conduction_bottom_at": "Γ", "valence_spin_splitting_meV": 0, "valence_spin_splitting_coefficient_α_eV_Å": "under 0.05", "conduction_spin_splitting_meV": 0, "conduction_spin_splitting_coefficient_α_eV_Å": "under 0.05"}, "structure": {"cell": {"a": 4.144, "c": 5.875}, "sites": [["In", "1a", 0, 0, 0], ["Al", "1c", 0.5, 0.5, 0.5], ["As", "2g", 0, 0.5, 0.2714]], "relaxed_in": "r²SCAN+rVV10", "starting_structure": "a calculated one, made by putting other elements into a structure from the Materials Project or the Crystallography Open Database and relaxing it with the learned potential PET-OMat"}, "ground_state": {"method": "r²SCAN+rVV10", "program": "dft", "energy_above_hull_meV_per_atom": 12, "magnetic_order": "none"}, "notes_on_the_results": {"notes": ["Without the coupling, the valence edge at Γ has three levels within 301 meV. With it, the second pair of levels there lies 130 meV lower than the first, and the third 491 meV lower. The closest fit to one threefold level has a split-off energy of 322 meV. That doesn't count as a value, since levels so far apart may be unrelated, and fit by chance.", "Without the coupling, the conduction edge isn't a threefold level that lies clear of the other bands, so it gets no split-off energy.", "Spins at the valence edge: the band's two branches lie within 1 meV of each other. Near Γ they have no splitting that is linear in k, or one with a coefficient under 0.05 eV Å.", "Spins at the conduction edge: the band's two branches lie within 1 meV of each other. Near Γ they have no splitting that is linear in k, or one with a coefficient under 0.05 eV Å.", "The remaining notes are on the crystal's structure and ground state.", "Another structure of this formula, one from Alexandria in space group I-42d, lies 12 meV per atom below the crystal."]}, "run_times": {"this_property": ["r²SCAN single point, 2 runs (4 atoms): 4 s (96 k-points) and 5 s (392 k-points) on 4 vCPUs (AMD EPYC).", "r²SCAN single point with band energies, 2 runs (4 atoms, 96 k-points): 3 s (bands at 14 k-points) and 5 s (bands at 78 k-points) on 4 vCPUs (AMD EPYC).", "r²SCAN+SOC single point with band energies (4 atoms, 96 k-points, with a search for the band edges over many further k-points): 8 s on 16 vCPUs (AMD EPYC).", "Together these used 3.3 vCPU-minutes."]}}